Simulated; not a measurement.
{"formula": "Na2LiZnCl5", "space_group": "Cmc2_1", "property": "effective masses", "method": {"name": "r²SCAN without spin–orbit coupling or phonons, as the bare bands' conductivity masses, averaged over each edge's carriers at 300 K", "program": "The DFT code and BoltzTraP2 26.3.1", "known_error": "We have no test on bands as narrow as its holes', whose masses depend strongly on the functional, and whose real carriers often hop as small polarons, while in our tests the electrons' masses of 12 semiconductors were 8% off HSE06's."}, "notes": ["A carrier's mass is the harmonic mean over directions.", "The distance to the next band is the least at one k-point, among the states within 0.1 eV of the edge.", "Values are capped at 50 mₑ. A heavier mass is only rough, and the interpolation's noise can make it far too light.", "The remaining notes are on the crystal's structure and ground state.", "The gap of a halide in r²SCAN is typically 25 to 35% too narrow, by our tests."], "caution": "The crystal's structure or ground state is in some doubt; see the notes after the results.", "structure": {"cell": {"a": 3.748, "b": 17.489, "c": 11.896}, "sites": [["Na", "4a", 0, 0.1371, 0], ["Na", "4a", 0, 0.1333, 0.3541], ["Li", "4a", 0, 0.219, 0.7169], ["Zn", "4a", 0, 0.4406, 0.1114], ["Cl", "4a", 0, 0.0409, 0.7176], ["Cl", "4a", 0, 0.2961, 0.347], ["Cl", "4a", 0, 0.3525, 0.6831], ["Cl", "4a", 0, 0.3173, 0.051], ["Cl", "4a", 0, 0.4942, 0.4515]], "relaxed_in": "r²SCAN", "starting_structure": "a calculated one from the Alexandria database"}, "values": {"electron_mass_mₑ": 0.47, "electron_masses_by_direction_mₑ": {"along a": 0.33, "along c": 0.47, "along b": 0.83}, "electron_density_of_states_mass_mₑ": 0.49, "effective_density_of_conduction_states_at_300_K_per_cm3": 8.6e+18, "conduction_bottom_at": "Γ", "distance_to_the_next_conduction_band_eV": 0.78, "hole_mass_mₑ": 3.0, "hole_masses_by_direction_mₑ": {"along a": 1.0, "along b": "over 50", "along c": "over 50"}, "hole_density_of_states_mass_mₑ": 8.2, "effective_density_of_valence_states_at_300_K_per_cm3": 5.9e+20, "valence_top_at": "Γ", "distance_to_the_next_valence_band_eV": 0.0}, "ground_state": {"method": "r²SCAN", "program": "dft", "energy_above_hull_meV_per_atom": 51, "magnetic_order": "none"}, "notes_on_the_results": {"notes": ["Holes, whose edge lies at Γ: 1.04 mₑ along a, 53 along b and 130 along c, with a harmonic mean of 3.03. Their density-of-states mass, with all bands and valleys, is 8.16 mₑ. At the edge's own wavevector, the next band lies 0.01 eV lower. Among the states within 0.1 eV of the edge, that vertical distance falls to zero.", "The remaining notes are on the crystal's structure and ground state.", "The crystal's relaxation moved far from the starting structure."]}, "run_times": {"this_property": ["r²SCAN single point with band energies, 5 runs (18 atoms, 24 k-points): from 14 s (bands at 34 k-points) to 47 s (bands at 320 k-points) on 16 vCPUs, summing to 2.5 min.", "r²SCAN single point with band energies, 2 runs (18 atoms, 24 k-points): 40 s (bands at 1 k-point) and 41 s (bands at 27 k-points) on 4 vCPUs (Intel Xeon).", "BoltzTraP2, band interpolation and Boltzmann transport (18 atoms, 13 bands, 347 irreducible k-points): 12 s on 4 vCPUs (Intel Xeon).", "Together these used 46 vCPU-minutes."]}}